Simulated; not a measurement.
{"formula": "Y2Cu2SnSi", "space_group": "P-6m2", "property": "orbital make-up of the electronic states", "method": {"name": "r²SCAN, with Löwdin's projections of the states", "program": "our DFT code", "known_error": "In our tests on 61 crystals, our DFT code and VASP agreed within 0.05 eV on a centre and 1 point on a share nine times in ten, but another choice of orbitals often changes a share by 10 to 60% of itself, and typically moves a centre by 0.1 eV, or by 0.3 for an early metal's d and 0.7 for a metal's p."}, "notes": ["Our DFT code projects the states on free atoms' orbitals, made orthogonal by Löwdin's method, and our own script averages over energy, so counts and shares are approximate.", "A shell's centre is the mean energy of the middle 80% of its filled states, over all its element's atoms, and its marks are the means around their 10% and 90% points. Its count includes its share of the bonds, so a formally empty shell has one too.", "Energies are from the Fermi level, and states are counted down to −12 eV, or −17 for Y 4d, Sn 5s, Sn 5p and Si 3p. A shell may have gaps between its marks, so its centre is a mean and needn't be a level. Weight in a distant band can pull a mark far out, and the centre too.", "Densities of states are of both spins, and are converged to about 5%, except beside narrow peaks and in dips. Those at the Fermi level are averaged over about 0.1 eV, so beside a steep edge they take in its tail.", "The rest of the states lies in shells that aren't named, such as most elements' outer s, or in no orbital, as between the atoms. Most metals' empty p shells aren't projected on, so their neighbours' counts and shares take in part of that weight.", "The d shell of Y is wide enough to take in part of the neighbours' states, so its weight in the filled states and at the Fermi level can be too high.", "These states are calculated without spin–orbit coupling, which would split Sn 5p."], "structure": {"cell": {"a": 4.291, "c": 7.649}, "sites": [["Y", "2g", 0, 0, 0.2379], ["Cu", "1c", "1/3", "2/3", 0], ["Cu", "1f", "2/3", "1/3", 0.5], ["Sn", "1d", "1/3", "2/3", 0.5], ["Si", "1e", "2/3", "1/3", 0]], "relaxed_in": "r²SCAN", "starting_structure": "a calculated one from the Open Quantum Materials Database"}, "values": {"filled_shells": {"Y 4d": {"electrons_per_atom": 2.1, "centre_eV": -2.61, "lower_mark_eV": -7.0, "upper_mark_eV": -0.6}, "Cu 3d": {"electrons_per_atom": 9.7, "centre_eV": -3.46, "lower_mark_eV": -4.1, "upper_mark_eV": -2.6}, "Sn 5s": {"electrons_per_atom": 1.3, "centre_eV": -8.07, "lower_mark_eV": -9.2, "upper_mark_eV": -4.2}, "Sn 5p": {"electrons_per_atom": 3.4, "centre_eV": -2.6, "lower_mark_eV": -4.9, "upper_mark_eV": -0.8}, "Si 3p": {"electrons_per_atom": 3.4, "centre_eV": -2.69, "lower_mark_eV": -4.9, "upper_mark_eV": -0.9}}, "states_at_the_fermi_level_per_eV_per_atom": 0.34, "mean_states_per_eV_per_atom_in_ranges_from_the_fermi_level": {"−1.5 to 0 eV": 0.51, "−0.3 to 0 eV": 0.2, "0 to 0.3 eV": 0.56, "0 to 1.5 eV": 0.44}, "shares_at_the_fermi_level_percent": {"Y 4d": 64, "Sn 5p": 9, "Cu 3d": 8, "Si 3p": 7, "the rest": 12}, "states_at_the_fermi_level_per_eV_per_atom_of_its_element": {"Y 4d": 0.66, "Cu 3d": 0.082, "Sn 5s": 0.007, "Sn 5p": 0.19, "Si 3p": 0.14}}, "ground_state": {"method": "r²SCAN", "program": "our DFT code", "energy_above_hull_meV_per_atom": 67, "magnetic_order": "none"}, "notes_on_the_results": {"notes": ["Within 1.5 eV of the Fermi level the density of states, per eV and atom and averaged over about 0.1 eV, is highest (0.95) at −0.85 eV. It stays above half of that from −2.53 to −0.68 eV, which reaches beyond those 1.5 eV. Within 1.5 eV of the Fermi level it is lowest (0.14) at −0.25 eV."]}, "run_times": {"this_property": ["Our DFT code, r²SCAN single point with density of states (6 atoms, 500 k-points, 2,916-point k-mesh for the density of states): 44 s on 4 vCPUs (AMD EPYC)."]}}